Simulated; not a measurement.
{"formula": "C5H5N2NaO4", "space_group": "P-1", "property": "large polarons", "method": {"name": "r²SCAN+rVV10, by Fröhlich's model and Feynman's solution of it, from the band masses, the Born charges and the vibrations at Γ, with the response to a field in r²SCAN", "program": "dft", "known_error": "In our tests on six simple semiconductors and halides, the electrons' coupling lay within 20% of the value that follows from measurements in five (listed by Devreese, arXiv:cond-mat/0004497) and was half of it in CuCl (whose measured phonon we took from memory), and holes, edges of d or f bands and compounds of Pb, Bi or Po weren't tested."}, "notes": ["Masses are in electron masses, at the polar phonons' energy from each band edge, and α is the Fröhlich coupling. The model leaves out short-range forces, which can trap a carrier whatever its α.", "Here k is in the reciprocal vectors of the cell that is given.", "The remaining notes are on the crystal's structure and ground state.", "The gap in r²SCAN+rVV10 is typically 20 to 30% too narrow, by our tests."], "values": {"electron_frohlich_coupling": 9.08, "electron_polaron_binding_meV": null, "electron_polaron_mass_m_e": null, "hole_frohlich_coupling": 5.62, "hole_polaron_binding_meV": null, "hole_polaron_mass_m_e": null, "mean_longitudinal_polar_phonon_meV": 41}, "structure": {"cell": {"a": 3.508, "b": 10.077, "c": 10.629, "alpha": 108.53, "beta": 99.58, "gamma": 94.17}, "sites": [["Na", "2i", 0.2467, 0.1107, 0.4249], ["C", "2i", 0.3902, 0.2204, 0.163], ["C", "2i", 0.4081, 0.1719, 0.8702], ["C", "2i", 0.4338, 0.7071, 0.0247], ["C", "2i", 0.4417, 0.6819, 0.8878], ["C", "2i", 0.4395, 0.1669, 0.7379], ["O", "2i", 0.0896, 0.4627, 0.8227], ["O", "2i", 0.1829, 0.719, 0.513], ["O", "2i", 0.2752, 0.5356, 0.6678], ["O", "2i", 0.306, 0.0643, 0.6321], ["N", "2i", 0.2532, 0.1399, 0.2055], ["N", "2i", 0.2606, 0.5548, 0.7899], ["H", "2i", 0.0461, 0.6417, 0.4327], ["H", "2i", 0.2403, 0.6709, 0.5789], ["H", "2i", 0.2589, 0.0812, 0.8843], ["H", "2i", 0.2863, 0.6208, 0.0464], ["H", "2i", 0.4054, 0.738, 0.2703]], "relaxed_in": "r²SCAN+rVV10", "starting_structure": "a measured one from the Crystallography Open Database"}, "ground_state": {"method": "r²SCAN+rVV10", "program": "dft", "energy_above_hull_meV_per_atom": 417, "magnetic_order": "none"}, "notes_on_the_results": {"notes": ["ε∞ is 2.88 and ε₀ is 4.76, and 1/ε∞ − 1/ε₀, as a mean over directions, is 0.139. The longitudinal polar modes that screen most lie between 12 and 182 meV. One mean stands for them only roughly.", "Electrons, at the zone-boundary point k = (0.5, −0.5, 0): the conductivity mass is 7.9, and α uses ⟨√m⟩² = 12. Summed over the polar modes, α is 9.08, and with a mean phonon of 43 meV the length √(ħ/2mω) is 2.8 Å. The polaron is bound by 501 meV, and its mass is 1400. With the band's anisotropy, the coupling adds to the polaron's mass, to first order, as α = 15.26 would in a round band. By direction and band, the masses run from about 2.6 to 77 or more, so one mass stands for them only roughly. The polaron's binding and mass count as no value, since so strongly coupled a carrier may well trap itself and hop, which a large polaron's model doesn't describe. Many carriers would lie further from the edge than the band was followed, so the conductivity mass and the polaron's mass are rough.", "Holes, at Γ: the conductivity mass is 4.2, and α uses ⟨√m⟩² = 4.2. Summed over the polar modes, α is 5.62, and with a mean phonon of 43 meV the length √(ħ/2mω) is 4.6 Å. The polaron is bound by 264 meV, and its mass is 32. With the band's anisotropy, the coupling adds to the polaron's mass, to first order, as α = 6.78 would in a round band. By direction and band, the masses run from about 2.5 to 15 or more, so one mass stands for them only roughly. The polaron's binding and mass count as no value, since so strongly coupled a carrier may well trap itself and hop, which a large polaron's model doesn't describe.", "Each band within 0.12 eV of an edge is calculated out to 0.4 Å⁻¹ from it, and interpolated smoothly between the calculated directions. The conductivity mass is from the carriers' mean squared speed in those bands, by Boltzmann's weights. Their kT is set to two fifths of the phonons' energy, so that a parabolic band's current would be carried at that energy.", "For the coupling and the range of masses, a band is taken as a parabola in each direction, which understates α and the polaron's mass where it flattens further out. Where it doesn't reach the phonons' energy, the parabola is fitted where it comes nearest to that, and is rough. In the coupling, a split-off band counts by its Boltzmann factor at 300 K, or is left out if it's over 0.04 eV away and flat in some direction. A polaron's mass is the conductivity mass times the factor that Feynman's whole solution gives for the ellipsoid that best fits its band."]}, "run_times": {"this_property": ["r²SCAN+rVV10 finite-difference Γ-point phonons with their ground state (34 atoms, 48 k-points): 14 min on 16 vCPUs (Intel Xeon).", "r²SCAN DFPT permittivity and Born charges with their ground state (34 atoms, 48 k-points, further k-points of its own for the field's response): 25 s on 16 vCPUs (Intel Xeon).", "r²SCAN+rVV10 single point with band energies, 2 runs (34 atoms, 36 k-points, bands at 189 k-points): 25 s to 2.2 min each on 16 vCPUs (Intel Xeon).", "Together these used 4.7 vCPU-hours."]}}